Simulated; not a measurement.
{"formula": "C8H3Cl3N2O2", "space_group": "P-1", "property": "refractive index and optical absorption", "method": {"name": "r²SCAN+rVV10 by independent particles, moved to HSE06's gap, without excitons, local fields, phonons or spin–orbit coupling", "program": "dft", "known_error": "In our tests on three crystals of molecules or rare-gas atoms the refractive index was 6 to 9% too high, partly because their relaxed cells are denser than the measured ones."}, "notes": ["Local fields, which are strong in a molecule or a molecular ion, would lower the index most along its bonds, and can halve the birefringence, though they hardly changed a carbonate's.", "The onsets rest on HSE06's gap, which is too narrow in such crystals, and leave out excitons, which lower a real edge and so take back much of that error, or reverse it. In our two tests, that gap lay 0.3 and 0.4 eV above the measured edge of absorption.", "Coordinates of k are in the reciprocal axes of the conventional cell.", "The remaining notes are on the crystal's structure and ground state.", "In a crystal of molecules, the gap in r²SCAN+rVV10 was typically 35 to 45% narrower than by G₀W₀ in our tests."], "structure": {"cell": {"a": 6.202, "b": 8.972, "c": 9.235, "alpha": 109.46, "beta": 95.89, "gamma": 103.59}, "sites": [["C", "2i", 0.0096, 0.2017, 0.2432], ["C", "2i", 0.0695, 0.4952, 0.7209], ["C", "2i", 0.0971, 0.4606, 0.2002], ["C", "2i", 0.1387, 0.3083, 0.1821], ["C", "2i", 0.1633, 0.7587, 0.6799], ["C", "2i", 0.1961, 0.6016, 0.6578], ["C", "2i", 0.3074, 0.2625, 0.1002], ["C", "2i", 0.315, 0.8636, 0.6142], ["H", "2i", 0.3346, 0.0852, 0.7834], ["H", "2i", 0.4005, 0.6307, 0.5272], ["H", "2i", 0.4658, 0.094, 0.6261], ["O", "2i", 0.3469, 0.5498, 0.579], ["O", "2i", 0.3978, 0.7941, 0.5005], ["N", "2i", 0.3654, 0.0266, 0.6768], ["N", "2i", 0.4421, 0.2225, 0.0302], ["Cl", "2i", 0.0871, 0.0253, 0.2258], ["Cl", "2i", 0.1277, 0.3122, 0.6952], ["Cl", "2i", 0.2571, 0.5877, 0.1248]], "relaxed_in": "r²SCAN+rVV10", "starting_structure": "a measured one from the Crystallography Open Database"}, "values": {"refractive_index_at_long_wavelengths": 1.88, "electronic_permittivity": 3.54, "refractive_index_at_589_nm": 1.96, "refractive_index_at_589_nm_by_polarisation": {"at 46° from c": 1.55, "at 19° from b": 2.04, "at 32° from a": 2.21}, "birefringence_at_long_wavelengths": 0.569, "birefringence_at_589_nm": 0.665, "abbe_number": 15, "onset_of_direct_absorption_at_1_per_μm_eV": 3.92, "onset_above_band_gap_eV": 0.04, "onset_of_direct_absorption_at_10_per_μm_eV": 3.95, "direct_absorption_at_589_nm_per_μm": 0, "efficiency_of_an_ideal_solar_cell_0.5_μm_thick_by_direct_absorption_percent": 0.1}, "ground_state": {"method": "r²SCAN+rVV10", "program": "dft", "energy_above_hull_meV_per_atom": 217, "magnetic_order": "none"}, "notes_on_the_results": {"notes": ["Every transition is moved up by 0.74 eV, which makes the least direct gap 3.92 eV, as in HSE06. The band gap in HSE06 is 3.88 eV, and without phonons nothing is absorbed between the two.", "The transition across r²SCAN+rVV10's least direct gap, at a point near k = (0.05, 0.2, 0.3), is allowed: its Kane energy 2|p|²/m is 1.11 eV, as a mean over polarisations.", "Some polarisation reaches 1 per μm at 3.92 eV, and at 4.09 eV all of them do, a spread of 0.17 eV. The first polarisation lies at 40° from a and the last at 47° from c, 89° apart.", "Up to 11 eV, the mean ε₂, smoothed by 0.1 eV, has peaks of 5.6 at 4.7 eV, 1.8 at 7.0 eV and 2.1 at 9.1 eV."]}, "run_times": {"this_property": ["HSE06 single point with band energies (36 atoms, 12 k-points, bands at 8 k-points): 21 s on 16 vCPUs (AMD EPYC).", "r²SCAN+rVV10 single point with independent-particle optics (36 atoms, 45 k-points, 180 bands, k·p interpolation between the k-points): 45 s on 16 vCPUs (Intel Xeon).", "r²SCAN+rVV10 single point with independent-particle optics (36 atoms, 45 k-points, 1 k-point for the optics, 55 empty bands): 24 s on 16 vCPUs (AMD EPYC).", "Together these used 24 vCPU-minutes."]}}